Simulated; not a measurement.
{"formula": "MgAl", "space_group": "I4_1/a", "property": "electric field gradients and quadrupole couplings", "method": {"name": "r²SCAN", "program": "dft", "known_error": "In our tests on 74 crystals, 83 quadrupole couplings of various elements lay typically 10% from the measured ones, and within 25% four times in five, though small ones can be far off."}, "notes": ["The gradients are for atoms at rest. Vzz is the tensor's principal value of largest size. A coupling is the size of eQVzz/h, for the isotope's tabulated quadrupole moment Q (Stone, IAEA, INDC(NDS)-0833, 2021)."], "caution": "Some of these results are doubtful; see the notes after them.", "structure": {"origin_choice": 2, "cell": {"a": 10.592, "c": 5.725}, "sites": [["Mg", "16f", 0.0724, 0.1147, 0.4037], ["Al", "16f", 0.1069, 0.0486, 0.8893]], "relaxed_in": "r²SCAN", "starting_structure": "a guess, made by putting other elements into another crystal's structure, and relaxing or resizing it with learned potentials"}, "values": {"sites": {"Mg": {"Vzz_1e21_V_per_m2": -0.67, "asymmetry": 0.6, "isotope": "25Mg", "quadrupole_coupling_size_MHz": 3.2, "highest_NQR_line_MHz": 0.905}, "Al": {"Vzz_1e21_V_per_m2": 0.66, "asymmetry": 0.79, "Vzz_axis": "at 62° to its shortest bond (to Al)", "isotope": "27Al", "quadrupole_coupling_size_MHz": 2.34, "highest_NQR_line_MHz": 0.641}}}, "ground_state": {"method": "r²SCAN", "program": "dft", "energy_above_hull_meV_per_atom": 40, "magnetic_order": "none"}, "notes_on_the_results": {"notes": ["By Löwdin's projections, Al's p orbital along the axis of Vzz holds 0.90 electrons, and the two across it 1.05 each on average. These counts move charge from anions to cations, so they compare only between sites with like neighbours, and to about 0.03 electron. In our tests an imbalance of under 0.2 electron followed the gradient poorly.", "At Mg, a coarser mesh of k-points may change the gradient by up to a quarter, or by 0.04 × 10²¹ V/m² where it is small.", "The remaining notes are on the crystal's structure and ground state.", "Another structure of this formula, one from the Materials Project in space group P4/mmm, lies 16 meV per atom below the crystal."]}, "run_times": {"this_property": ["r²SCAN single point with electric field gradients, 2 runs (16 atoms): 7 s (320 k-points) and 16 s (648 k-points) on 16 vCPUs (Intel Xeon).", "r²SCAN single point (16 atoms, 320 k-points): 13 s on 16 vCPUs (Intel Xeon).", "Together these used 9.6 vCPU-minutes."]}}